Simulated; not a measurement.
{"material": "Pmmn Cu₃Al(001) on Fm-3m NdS(100)", "family": "joints between two conductors", "design": {"substrate": "NdS", "film": "Cu3Al", "fit": 1}, "method": "One abrupt interface between two stoichiometric slabs in vacuum, at 0 K, with the film strained to the substrate. Indices are on the axes of each space group's standard setting. Each crystal was relaxed beforehand in r²SCAN+rVV10 in VASP. The learned potential PET-MAD ranked its faces and endings, and with D3 chose the arrangement, and but for magnetic metals and some other magnets set the film's thinning and inner displacements and each slab's far face, which DFT holds as they are. r²SCAN+rVV10 in our DFT code (PAW, 480 eV, dipole correction) relaxed up to 6 Å on each side of the interface, and the same atoms of each slab alone, for up to three pairs of endings. The values are those of the pair with the highest work of separation less the cost of its two cuts, which is the potential's less what the bare slabs gain in DFT.", "check_against_measurements": {"summary": "The works were compared with published values for 30 pairs. The 6 pairs of solid elements, whose values rest on estimated surface energies, were 0.27 J/m² off (root mean square), but the 24 of a metal on a carbide, nitride or boride, mostly measured as liquid drops and then raised by 28% (the median by which the solid metals' calculated surface energies exceed their liquids' measured surface tensions), were 1.3 J/m² too high on average, and their differences hardly beat predicting none (1.15 against 1.26 J/m²). The work functions of 41 faces, nearly all of elements, were 0.31 eV off, and 0.11 eV too low on average. Works between other compounds, and the distance, are unchecked. About a fifth of the library was added after this comparison: most of its magnets, ordered alloys and semimetals, every crystal of over 24 atoms, and those with Pr, Nd or a noble gas.", "properties": {"work of separation": {"bar": "missed, with an error in a change of 1.18 J/m², against a bar of 0.45 and 1.44 for predicting no change", "least_change_taken_as_resolved": "1.45 J/m²"}, "contact potential": {"bar": "missed, with an error in a change of 0.41 eV, against a bar of 0.30 and 0.82 for predicting no change", "least_change_taken_as_resolved": "0.45 eV"}}}, "warnings": ["The 4f electrons of Nd are held in the core, as for a trivalent atom, by pslibrary's PAW files with an added f projector that was set by agreement with VASP.", "Nothing tests how far the two crystals would react in time, or whether this interface could be grown. Other faces, endings or oxygen contents can give very different values."], "substrate": {"formula": "NdS", "space_group": "Fm-3m", "lattice_lengths_A": [5.735, 5.735, 5.735], "face": "(100)", "cells_in_the_ending": 1, "outer_planes_before_relaxing": "NdS, NdS at 2.9 Å", "on_the_relaxed_bare_face": "each element's outermost atom lies at a depth of 0.0 Å for S and 0.3 Å for Nd", "bare_work_function_eV": 2.41}, "film": {"formula": "Cu3Al", "space_group": "Pmmn", "lattice_lengths_A": [4.175, 5.096, 4.498], "face": "(001)", "cells_in_the_ending": 1, "outer_planes_before_relaxing": "Cu₂, CuAl at 0.8 Å, CuAl at 2.3 Å", "on_the_relaxed_bare_face": "each element's outermost atom lies at a depth of 0.0 Å for Cu and 0.6 Å for Al", "note": "The lattice lengths are the unstrained crystal's, and the bare levels the strained film's.", "bare_work_function_eV": 4.79}, "fit": "4 cells of Cu₃Al(001) on 5 of NdS(100), with [100] along [011], in 82.2 Å² and 146 atoms; the film is strained by −0.5% and −2.9% in the plane and +1.6% along its normal", "values": {"work_of_separation_J_per_m2": 1.94, "shortest_distance_across_A": 2.4, "contact_potential_eV": 2.39}, "standard_errors": {}, "definitions": {"work_of_separation_J_per_m2": "The energy to part the interface into two relaxed slabs, with the film still strained.", "shortest_distance_across_A": "The shortest distance between an atom of the substrate and one of the film.", "contact_potential_eV": "The film's work function less the substrate's, on the bare faces that join."}, "search": ["the learned potential PET-MAD, with D3's dispersion, relaxed 32 placings of 2 pairs of endings, and has a work of separation of 2.16 J/m² for this one", "NdS ends, before relaxing and in one cell of its face, in NdS, NdS at 2.9 Å", "Cu₃Al ends, before relaxing and in one cell of its face, in Cu₂, CuAl at 0.8 Å, CuAl at 2.3 Å", "the potential has no spin, and was given La in place of Nd"], "other_endings": ["in the same DFT with Cu₃Al ending in CuAl, Cu₂ at 0.8 Å, Cu₂ at 2.2 Å, which ranks 0.12 J/m² behind: contact potential +2.05 eV and work of separation 1.81 J/m², with a bare work function of 4.46 eV for Cu₃Al and Cu–S nearest across (its joined cell's furthest atom, of Nd, moved 0.52 Å)"], "bonding": "shortest distance across 2.40 Å (Cu–S, the film's atom first); contacts within 1.17 times their covalent radii and 0.7 Å of both atoms' shortest: Cu–S 4.9 per nm² at 2.40–2.55 Å, Cu–Nd 15.8 per nm² at 3.00–3.25 Å, Al–Nd 6.1 per nm² at 3.14–3.68 Å", "structure": {"cell_A": [[4.056, 0.0, 0.0], [0.0, 20.278, 0.0], [0.0, 0.0, 40.32]], "symbols": "Nd S Nd S Nd S Nd S Nd S Nd S Nd S Nd S Nd S Nd S Nd S Nd S Nd S Nd S Nd S Nd S Nd S Nd S Nd S Nd S Nd S Nd S Nd S Nd S Nd S Cu Cu Cu Al Al Cu Cu Cu Cu Cu Cu Al Al Cu Cu Cu Cu Cu Cu Al Al Cu Cu Cu Cu Cu Cu Al Al Cu Cu Cu Cu Cu Cu Al Al Cu Cu Cu Cu Cu Cu Al Al Cu Cu Cu Cu Cu Cu Al Al Cu Cu Cu Cu Cu Cu Al Al Cu Cu Cu Cu Cu Cu Al Al Cu Cu Cu Cu Cu Cu Al Al Cu Cu Cu Cu Cu Cu Al Al Cu Cu Cu Cu Cu Cu Al Al Cu Cu Cu", "substrate_atoms": 50, "positions_from_the_learned_potential_A": [[4.06, 0.01, 7.23], [2.03, 2.04, 6.97], [2.03, 2.03, 10.04], [4.06, 0.01, 10.06], [0.0, 0.0, 13.0], [2.03, 2.03, 13.0], [2.04, 2.03, 15.93], [0.01, 4.06, 16.03], [0.02, 0.01, 19.21], [2.05, 2.05, 18.8], [4.06, 4.06, 7.23], [2.03, 6.09, 6.97], [2.03, 6.09, 10.04], [4.06, 4.06, 10.06], [-0.0, 4.06, 13.0], [2.03, 6.08, 13.0], [2.04, 6.08, 15.92], [0.01, 8.11, 15.99], [0.02, 4.1, 19.3], [2.05, 6.11, 18.8], [4.06, 8.12, 7.23], [2.03, 10.15, 6.97], [2.03, 10.14, 10.04], [4.06, 8.12, 10.06], [-0.0, 8.11, 13.0], [2.03, 10.14, 13.0], [2.04, 10.14, 15.92], [0.01, 12.16, 16.03], [0.02, 8.11, 19.09], [2.05, 10.11, 18.8], [4.06, 12.17, 7.23], [2.03, 14.2, 6.97], [2.03, 14.2, 10.04], [4.06, 12.17, 10.06], [4.06, 12.17, 13.0], [2.03, 14.19, 13.0], [2.04, 14.19, 15.94], [0.01, 16.22, 16.03], [0.02, 12.11, 19.31], [2.05, 14.17, 18.81], [4.06, 16.23, 7.23], [2.03, 18.26, 6.97], [2.03, 18.26, 10.04], [4.06, 16.23, 10.06], [-0.0, 16.22, 13.0], [2.03, 18.25, 13.0], [2.04, 18.25, 15.94], [0.01, 0.0, 16.03], [0.02, 16.21, 19.21], [2.05, 18.25, 18.82], [0.04, 6.87, 33.35], [0.04, 4.32, 33.35], [2.07, 8.13, 32.7], [2.07, 5.59, 32.77], [0.04, 8.13, 31.16], [0.04, 5.59, 31.15], [2.07, 6.85, 30.43], [2.07, 4.33, 30.43], [0.04, 6.86, 28.95], [0.04, 4.33, 28.95], [2.07, 8.13, 28.19], [2.07, 5.6, 28.18], [0.04, 8.13, 26.72], [0.04, 5.6, 26.71], [2.07, 6.86, 25.94], [2.07, 4.34, 25.95], [0.04, 6.87, 24.47], [0.04, 4.34, 24.45], [2.07, 8.13, 23.7], [2.07, 5.63, 23.69], [0.04, 8.11, 22.21], [0.04, 5.59, 22.15], [2.06, 6.82, 21.3], [2.07, 4.27, 21.65], [0.04, 1.8, 33.35], [0.04, 19.52, 33.35], [2.07, 3.06, 32.7], [2.07, 0.52, 32.77], [0.04, 3.06, 31.16], [0.04, 0.52, 31.15], [2.07, 1.79, 30.43], [2.07, 19.54, 30.43], [0.04, 1.79, 28.95], [0.04, 19.54, 28.95], [2.07, 3.06, 28.19], [2.07, 0.53, 28.18], [0.04, 3.06, 26.72], [0.04, 0.53, 26.71], [2.07, 1.79, 25.97], [2.07, 19.54, 25.94], [0.04, 1.77, 24.5], [0.04, 19.54, 24.46], [2.07, 3.04, 23.79], [2.07, 0.55, 23.68], [0.04, 2.97, 22.27], [0.04, 0.51, 22.19], [2.07, 1.78, 21.27], [2.06, 19.52, 21.54], [0.04, 17.01, 33.35], [0.04, 14.45, 33.35], [2.07, 18.27, 32.7], [2.07, 15.73, 32.77], [0.04, 18.27, 31.16], [0.04, 15.73, 31.15], [2.07, 16.99, 30.43], [2.07, 14.47, 30.43], [0.04, 17.0, 28.95], [0.04, 14.47, 28.95], [2.07, 18.27, 28.19], [2.07, 15.73, 28.18], [0.04, 18.27, 26.72], [0.04, 15.73, 26.71], [2.07, 17.0, 25.95], [2.07, 14.47, 25.97], [0.04, 16.99, 24.47], [0.04, 14.48, 24.5], [2.07, 18.27, 23.75], [2.07, 15.71, 23.69], [0.03, 18.25, 22.21], [0.04, 15.73, 22.2], [2.06, 16.98, 21.52], [2.06, 14.45, 21.26], [0.04, 11.94, 33.35], [0.04, 9.38, 33.35], [2.07, 13.2, 32.7], [2.07, 10.66, 32.77], [0.04, 13.2, 31.16], [0.04, 10.66, 31.15], [2.07, 11.92, 30.43], [2.07, 9.4, 30.43], [0.04, 11.93, 28.95], [0.04, 9.4, 28.95], [2.07, 13.2, 28.19], [2.07, 10.66, 28.18], [0.04, 13.2, 26.72], [0.04, 10.66, 26.71], [2.07, 11.92, 25.95], [2.07, 9.39, 25.95], [0.04, 11.92, 24.45], [0.04, 9.38, 24.47], [2.07, 13.22, 23.79], [2.06, 10.62, 23.7], [0.03, 13.26, 22.27], [0.03, 10.63, 22.16], [2.06, 11.96, 21.65], [2.06, 9.42, 21.31]], "relaxed_positions_A": [[4.06, 0.01, 7.23], [2.03, 2.04, 6.97], [2.03, 2.03, 10.04], [4.06, 0.01, 10.06], [0.0, 0.0, 13.0], [2.03, 2.03, 13.0], [2.04, 2.02, 15.85], [0.01, 4.06, 15.96], [0.02, 0.05, 19.03], [2.04, 2.06, 18.67], [4.06, 4.06, 7.23], [2.03, 6.09, 6.97], [2.03, 6.09, 10.04], [4.06, 4.06, 10.06], [0.0, 4.06, 13.0], [2.03, 6.08, 13.0], [2.04, 6.09, 15.84], [0.01, 8.11, 15.93], [0.02, 4.1, 19.16], [2.04, 6.11, 18.66], [4.06, 8.12, 7.23], [2.03, 10.15, 6.97], [2.03, 10.14, 10.04], [4.06, 8.12, 10.06], [0.0, 8.11, 13.0], [2.03, 10.14, 13.0], [2.04, 10.13, 15.84], [0.01, 12.16, 15.96], [0.02, 8.11, 18.92], [2.04, 10.12, 18.66], [4.06, 12.17, 7.23], [2.03, 14.2, 6.97], [2.03, 14.2, 10.04], [4.06, 12.17, 10.06], [4.06, 12.17, 13.0], [2.03, 14.19, 13.0], [2.04, 14.2, 15.85], [0.01, 16.22, 15.96], [0.02, 12.12, 19.16], [2.04, 14.16, 18.68], [4.06, 16.23, 7.23], [2.03, 18.26, 6.97], [2.03, 18.26, 10.04], [4.06, 16.23, 10.06], [0.0, 16.22, 13.0], [2.03, 18.25, 13.0], [2.04, 18.25, 15.87], [0.01, -0.0, 15.96], [0.02, 16.18, 19.02], [2.04, 18.25, 18.76], [0.02, 6.86, 33.24], [0.02, 4.31, 33.24], [2.05, 8.12, 32.59], [2.05, 5.59, 32.66], [0.02, 8.12, 31.05], [0.02, 5.59, 31.04], [2.05, 6.85, 30.31], [2.05, 4.33, 30.32], [0.02, 6.85, 28.84], [0.02, 4.32, 28.84], [2.05, 8.12, 28.08], [2.05, 5.59, 28.07], [0.02, 8.12, 26.61], [0.02, 5.59, 26.6], [2.05, 6.86, 25.81], [2.05, 4.33, 25.81], [0.02, 6.86, 24.33], [0.02, 4.34, 24.31], [2.05, 8.12, 23.57], [2.05, 5.64, 23.51], [0.02, 8.12, 22.06], [0.02, 5.6, 21.98], [2.05, 6.83, 21.11], [2.05, 4.28, 21.47], [0.02, 1.8, 33.24], [0.02, 19.52, 33.24], [2.05, 3.05, 32.59], [2.05, 0.52, 32.66], [0.02, 3.05, 31.05], [0.02, 0.52, 31.04], [2.05, 1.78, 30.31], [2.05, 19.54, 30.32], [0.02, 1.78, 28.84], [0.02, 19.53, 28.84], [2.05, 3.05, 28.08], [2.05, 0.52, 28.07], [0.02, 3.05, 26.61], [0.02, 0.52, 26.6], [2.05, 1.78, 25.82], [2.05, 19.53, 25.79], [0.02, 1.76, 24.36], [0.02, 19.54, 24.32], [2.05, 3.04, 23.64], [2.05, 0.55, 23.49], [0.02, 2.99, 22.12], [0.02, 0.52, 21.99], [2.05, 1.79, 21.06], [2.05, 19.53, 21.32], [0.02, 17.0, 33.24], [0.02, 14.45, 33.24], [2.05, 18.26, 32.59], [2.05, 15.73, 32.66], [0.02, 18.26, 31.05], [0.02, 15.73, 31.04], [2.05, 16.99, 30.31], [2.05, 14.47, 30.32], [0.02, 16.99, 28.84], [0.02, 14.46, 28.84], [2.05, 18.26, 28.08], [2.05, 15.73, 28.07], [0.02, 18.26, 26.61], [0.02, 15.73, 26.6], [2.05, 17.0, 25.79], [2.05, 14.47, 25.82], [0.02, 16.98, 24.32], [0.02, 14.48, 24.36], [2.05, 18.26, 23.56], [2.05, 15.7, 23.49], [0.02, 18.26, 22.05], [0.02, 15.73, 21.99], [2.05, 16.99, 21.32], [2.05, 14.45, 21.06], [0.02, 11.93, 33.24], [0.02, 9.38, 33.24], [2.05, 13.19, 32.59], [2.05, 10.66, 32.66], [0.02, 13.19, 31.05], [0.02, 10.66, 31.04], [2.05, 11.92, 30.31], [2.05, 9.4, 30.32], [0.02, 11.92, 28.84], [0.02, 9.39, 28.84], [2.05, 13.19, 28.08], [2.05, 10.66, 28.07], [0.02, 13.19, 26.61], [0.02, 10.66, 26.6], [2.05, 11.92, 25.81], [2.05, 9.39, 25.81], [0.02, 11.91, 24.31], [0.02, 9.38, 24.33], [2.05, 13.2, 23.64], [2.05, 10.61, 23.51], [0.02, 13.25, 22.12], [0.02, 10.64, 21.98], [2.05, 11.96, 21.47], [2.05, 9.41, 21.11]], "largest_force_eV_per_A": 0.042}, "run_times": ["structure search with the learned potential PET-MAD and D3 (146 atoms): 213 s on 16 vCPUs (AMD EPYC).", "r²SCAN+rVV10 relaxation of a slab in our DFT code, 5 runs (50 to 146 atoms): 53 to 2,228 s each on 16 vCPUs (AMD EPYC, Intel Xeon).", "r²SCAN+rVV10 single point of a slab in our DFT code, 5 runs (50 to 146 atoms): 23 to 866 s each on 16 vCPUs (AMD EPYC)."]}